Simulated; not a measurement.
{"formula": "La3Pd2Sn7", "space_group": "Cmmm", "property": "electric field gradients and quadrupole couplings", "method": {"name": "r²SCAN", "program": "dft", "known_error": "In our tests on 74 crystals, 83 quadrupole couplings of various elements lay typically 10% from the measured ones, and within 25% four times in five, though small ones can be far off."}, "notes": ["Spin–orbit coupling is left out, which can move the gradients at and beside Sn. In our tests it moved some heavy elements' by next to nothing, and Bi's in Bi₂Se₃ by over half."], "caution": "Some of these results are doubtful; see the notes after them.", "values": {"sites": null}, "structure": {"cell": {"a": 4.698, "b": 28.42, "c": 4.694}, "sites": [["La", "2a", 0, 0, 0], ["La", "4j", 0, 0.3171, 0.5], ["Pd", "4i", 0, 0.1298, 0], ["Sn", "2c", 0.5, 0, 0.5], ["Sn", "4i", 0, 0.2214, 0], ["Sn", "4i", 0, 0.4136, 0], ["Sn", "4j", 0, 0.086, 0.5]], "relaxed_in": "r²SCAN", "starting_structure": "a calculated one from the Alexandria database"}, "ground_state": {"method": "r²SCAN", "program": "dft", "energy_above_hull_meV_per_atom": 10, "magnetic_order": "none"}, "notes_on_the_results": {"notes": ["The gradients are for atoms at rest. Vzz is the tensor's principal value of largest size, in 10²¹ V/m², and η its asymmetry. C_Q is the size of eQVzz/h, for ¹³⁹La, which has spin 7/2 and Q = +206 mb (Stone, IAEA, INDC(NDS)-0833, 2021). A site's number counts its element's sites in the structure's order. None is given as a value, since a gradient at La didn't settle.", "The gradient at La1 didn't settle, since its Vzz of about +0.78 changes by 0.20 on a coarser mesh of k-points.", "At La2, Vzz = +1.13 along c and η = 0.87, so ¹³⁹La has C_Q = 5.64 MHz and its highest NQR line at 1.11 MHz. A coarser mesh of k-points changes it by 7%.", "Vzz at other sites: Pd −0.68, Sn1 +19.7, Sn2 +12.3, Sn3 +18.4, Sn4 +17.7.", "At another element's site that isn't called unsure, a coarser mesh of k-points may change the gradient by up to a quarter, or by 0.04 × 10²¹ V/m² where it is small."]}, "run_times": {"this_property": ["r²SCAN single point with electric field gradients, 2 runs (12 atoms): 15 s (288 k-points) and 23 s (630 k-points) on 16 vCPUs (AMD EPYC)."]}}